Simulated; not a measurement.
{"formula": "C8H24Br3N4O4Pd", "space_group": "C2", "property": "magnetic ground state among collinear orders", "method": {"name": "r²SCAN+rVV10", "program": "dft", "known_error": "On metals with no moment on V to Ni or in an f shell in our tests, it told rightly whether a magnet has a net moment or is an antiferromagnet in 4 of 7, gave moments to 7 of 18 that have no magnetic order, and made weak magnets' moments several times too large. Its competing phases and elements may have used one too. Put on one zero, their energies agreed within 0.13 meV per atom in nine of ten, but about one magnetic run in fifty ended in another state."}, "structure": {"cell": {"a": 21.85, "b": 5.157, "c": 7.386, "beta": 99.66}, "sites": [["N", "4c", 0.0707, 0, 0.8475], ["N", "4c", 0.0726, 0.9992, 0.2176], ["H", "4c", 0.0635, 0.1341, 0.7432], ["H", "4c", 0.0658, 0.8671, 0.3164], ["H", "4c", 0.072, 0.8204, 0.7883], ["H", "4c", 0.0753, 0.1796, 0.2776], ["H", "4c", 0.1322, 0.7213, 0.1374], ["H", "4c", 0.1346, 0.2689, 0.9819], ["H", "4c", 0.1626, 0.624, 0.7593], ["H", "4c", 0.1801, 0.041, 0.7361], ["H", "4c", 0.1842, 0.9212, 0.427], ["H", "4c", 0.1703, 0.3497, 0.392], ["H", "4c", 0.2287, 0.0317, 0.9529], ["H", "4c", 0.2296, 0.9294, 0.2508], ["Pd", "2a", 0, 1.0001, 0], ["C", "4c", 0.1315, 0.0581, 0.9665], ["C", "4c", 0.1318, 0.9322, 0.153], ["C", "4c", 0.1849, 0.9613, 0.8754], ["C", "4c", 0.1882, 1.0097, 0.2945], ["O", "4c", 0.1869, 0.6865, 0.8739], ["O", "4c", 0.1966, 0.2817, 0.3091], ["Br", "2a", 0, 0.4999, 0], ["Br", "4c", 0.0877, 0.4935, 0.5325]], "relaxed_in": "r²SCAN+rVV10", "starting_structure": "a measured one from the Crystallography Open Database"}, "values": {"magnetic_order": "none", "kind_of_order_is_decided_in_this_method": true, "net_moment_μB_per_formula_unit": 0.0}, "ground_state": {"method": "r²SCAN+rVV10", "program": "dft", "energy_above_hull_meV_per_atom": 160}, "notes_on_the_results": {"notes": ["No lower state came from starting with parallel spins. The first, coarse run had moments, which died in the relaxation.", "The ground state's Fermi level lies about 1.7 eV below a gap of about 2.5 eV, with 3 holes between them for every 44 atoms."]}}